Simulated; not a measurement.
{"formula": "BaPdS2", "space_group": "Cmcm", "property": "point defect", "of": {"defect": "interstitial H"}, "method": {"name": "r²SCAN+rVV10 supercell at one k-point, searched from several starting structures in PBEsol, corrected for its size, and set against HSE06's band edges", "program": "VASP 6.6.1, with our DFT code for the band edges and the permittivity, and pydefect 0.10.1 for the correction", "known_error": "Hydrogen's levels were 0.07 eV from measured ones on average in eight semiconductors; formation energies were 0.5 eV off for Schottky and Frenkel pairs, nearly all in halides, and a like calculation of neutral oxygen vacancies was 0.8 eV off."}, "notes": ["H₂ is taken as no richer than at 1000 K and 1 bar, and all else is at 0 K. Steam and hydrogen's other gaseous compounds are counted only as solids at 0 K, so in a crystal that hydrogen reduces easily the true formation energy is higher."], "caution": "Some of these results are doubtful; see the notes after them.", "structure": {"cell": {"a": 6.782, "b": 10.663, "c": 5.6}, "sites": [["Ba", "4c", 0, 0.3496, 0.25], ["Pd", "4a", 0, 0, 0], ["S", "8g", 0.2374, 0.0965, 0.25]], "relaxed_in": "r²SCAN+rVV10", "starting_structure": "a calculated one from the Materials Project"}, "values": {"host_band_gap_eV": 1.19, "stable_charges": [1, 0], "further_charges_may_be_stable": true, "transition_levels": [{"charges": "+1/0", "above_valence_band_eV": null, "below_conduction_band_eV": null}], "formation_energy_with_fermi_level_at_valence_band_top_eV": {"+1": 0.44, "0": 1.44, "-1": 2.84, "-2": 4.56}, "formation_energy_with_fermi_level_in_mid_gap_eV": 1.04, "growth_for_these_energies": {"favours_the_defect": "most", "chemical_potentials_from_elements_at_0_K_eV": {"H": -0.71}, "in_equilibrium_with": ["H₂ gas at 1000 K and 1 bar"]}, "unpaired_electrons": {"+1": 0, "0": 1}, "capture_of_a_carrier": {"charge_before": 0, "captures": "hole", "zero_phonon_line_eV": 1.0, "relaxation_energy_eV": 0.36, "mean_phonon_energy_meV": null, "huang_rhys_factor": null, "classical_barrier_to_nonradiative_capture_eV": null, "emission_peak_if_radiative_eV": 0.64, "emission_width_at_300_K_eV": 0.33}}, "ground_state": {"method": "r²SCAN+rVV10", "program": "our DFT code", "energy_above_hull_meV_per_atom": 15, "magnetic_order": "none"}, "notes_on_the_results": {"notes": ["Charges from +1 to −3 were calculated, in a supercell of 48 atoms whose images lie 10.7 Å apart. There, at one mean-value k-point, away from Γ, VASP relaxed 18 defect structures with PBEsol, and then, with r²SCAN+rVV10, the best at each charge that the defect held. A relaxation stops, often at its first step in the second functional, once it is predicted to gain under 4 meV more in the first or 8 meV in the second, and that gain is counted. One that runs out of steps may have up to 50 meV left. The size correction (after Kumagai and Oba) uses a static permittivity of 10 to 27 by axis, from our DFT code's perturbation theory with r²SCAN. That functional gives this crystal a direct gap of only 0.32 eV, so the permittivity is a rough one, from a coarse k-mesh that avoids the points of high symmetry.", "Aligned by the mean electrostatic potential, HSE06's valence-band top lies 0.67 eV below r²SCAN+rVV10's, and its conduction-band bottom 0.24 eV above r²SCAN+rVV10's, whose gap is 0.28 eV with the supercell's settings. Unless it is said below, a deep level stays put while those edges move, so its depth changes by that edge's shift.", "It isn't clear whether one of its orbitals shifts with a band edge from r²SCAN to HSE06, which leaves its donor level and its acceptor level unsettled.", "At a charge of +1, it has 1 S at 1.39 Å. At a charge of 0, with one unpaired electron and 40% of the atoms' spin on two Pd, it has 2 Pd at 1.69 Å.", "At a charge of 0 the defect can capture a hole from the valence-band top, which frees 1.00 eV. The atoms then rearrange, by 8.8 amu^½ Å in mass-weighted distance, and give 0.36 eV to phonons, so the emission peaks at 0.64 eV. Of that relaxation, 0.16 eV is the correction for the cell's size, mostly for the ions' polarisation beyond it. The motion and its forces are only those within the cell. An atom moves by 1.5 Å or more, so that distance is too long if a like site lies nearer. By the forces that set off that motion, the phonons' mean energy is 23 meV, and so the Huang–Rhys factor is 16. That makes the band 0.22 eV wide at half its height in the cold, and 0.33 eV at 300 K. The two states' parabolas cross 0.28 eV up, which is the classical barrier to capture without light. Any error in HSE06's gap passes into these energies. One pair of parabolas doesn't describe so long a move, so the phonons' energy, the Huang–Rhys factor and the barrier can't be trusted. In our tests in GaN, this method's emission peaks were 0.15 to 0.9 eV too low.", "This method has missed carriers that trap themselves on low-spin Co in its oxides, so it may miss one on Pd here, and a level near a band edge may in truth be deeper. Not every starting structure settled in the search for a distortion that traps an electron at a charge of +1, so a lower state at a charge of 0 may have been missed.", "These numbers aren't settled, and are only for information. Counted from the valence-band top, the runs put the level (+1/0) at 1.00 eV.", "With the Fermi level at the valence-band top, the formation energy is 6.17 eV at a charge of −3. By these runs that charge is never stable, and in a larger cell the defect may not keep it.", "At a charge of −1 and −2, where it isn't stable, the last carriers may be the band's own, which only so small a cell holds near the defect. Only its likeliest places were calculated, so a lower one may have been missed. Only the nearest neighbours are listed, so longer bonds may be left out.", "The remaining notes are on the crystal's structure and ground state.", "In r²SCAN+rVV10, a gap as narrow as this crystal's is often half the real one, or less."]}, "run_times": {"this_property": ["Our DFT code, r²SCAN single point, 2 runs (8 atoms): 9 s (48 k-points) and 11 s (192 k-points) on 4 vCPUs (AMD EPYC).", "Our DFT code, r²SCAN single point with band energies, 3 runs (8 atoms): from 6 s (105 k-points, bands at 4 k-points) to 20 s (120 k-points, bands at 108 k-points) on 4 vCPUs (AMD EPYC), summing to 37 s.", "Our DFT code, HSE06 single point with band energies (8 atoms, 105 k-points, bands at 1 k-point): 78 s on 16 vCPUs (AMD EPYC).", "Our DFT code, r²SCAN DFPT permittivity and Born charges with their ground state (8 atoms, 48 k-points): 3.3 min on 4 vCPUs (AMD EPYC).", "Our DFT code, r²SCAN DFPT Γ-point phonons with their ground state (8 atoms, 48 k-points): 5.0 min on 16 vCPUs (AMD EPYC).", "pydefect, finite-size charge corrections, 22 runs: 2 to 4 s each on 4 vCPUs (Intel Xeon), summing to 50 s.", "Its runs, timed or not, include those on the perfect crystal, and any on an element, but not those behind its hull of competing phases."]}}